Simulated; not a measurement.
{"formula": "LiFeGe2O6", "space_group": "C2/c", "property": "Bader charges", "method": {"name": "r²SCAN+U (U = 2.5 eV on Fe), with Bader's analysis of the density", "program": "our DFT code", "known_error": "In our tests on over 100 crystals, our DFT code's and VASP's mean charges of an element differed by 0.01 e in the median, and by about 0.3 e at most, in perchlorates, where our DFT code's match a calculation with all the electrons."}, "notes": ["A Bader charge is not an oxidation state: in a salt it's usually smaller, and in an alloy it also counts how the atoms share the space.", "Our own script averages the atoms' charges, and gives any maximum of the density on a bond between two like atoms of a non-metal or metalloid to those atoms.", "The remaining notes are on the crystal's structure and ground state.", "In our tests on oxides, the gap in r²SCAN with a U missed measured ones by 0.5 eV on average, and was about as often too wide as too narrow.", "r²SCAN+U can choose the wrong magnetic order, or give one to a crystal that really has none."], "caution": "The crystal's structure or ground state is in some doubt; see the notes after the results.", "structure": {"cell": {"a": 9.68, "b": 8.848, "c": 5.223, "beta": 102.96}, "sites": [["Li", "4e", 0, 0.2361, 0.25], ["Fe", "4e", 0, 0.6019, 0.25], ["Ge", "8f", 0.2009, 0.0921, 0.7812], ["O", "8f", 0.1124, 0.4183, 0.1263], ["O", "8f", 0.1226, 0.2534, 0.63], ["O", "8f", 0.1402, 0.0639, 0.0735]], "relaxed_in": "r²SCAN+U (U = 2.5 eV on Fe)", "starting_structure": "a calculated one from the Materials Project"}, "values": {"mean_charges_e": {"Li": 0.92, "Fe": 1.98, "Ge": 2.47, "O": -1.31}, "mean_basin_volumes_Å3": {"Li": 3.3, "Fe": 7.6, "Ge": 7.7, "O": 13.8}}, "ground_state": {"method": "r²SCAN+U", "program": "our DFT code", "energy_above_hull_meV_per_atom": 13, "magnetic_order": "antiferromagnetic"}, "notes_on_the_results": {"notes": ["The remaining notes are on the crystal's structure and ground state.", "Another structure of this formula, a measured one (COD 9013617) in space group P2_1/c, lies 5 meV per atom below the crystal."]}, "run_times": {"this_property": ["Our DFT code, r²SCAN+U single point with Bader charges (20 atoms, 196 k-points, spin-polarised): 52 s on 16 vCPUs (AMD EPYC)."]}}